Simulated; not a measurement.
{"title": "On bare β-Ga₂O₃(010), NbF₅ converts the oxide: one Ga atom leaves with F ligands, and the rest of the reagent stays", "sort": "conversion", "process": "A model of a step in thermal atomic layer etching. Materials and reagents are varied systematically, so this pair needn't be a known or workable etch.", "surface": "bare β-Ga₂O₃(010). The reacting atom is one of the top Ga atoms, chosen for its low coordination. It starts with 3 O as neighbours.", "notation": "Each energy is that of its equation's right side less the left, so it's negative where energy is released. What isn't in square brackets is a gas.", "series": [{"series": "On oxides, NbF₅ converts the oxide: a metal atom leaves with F ligands, and the rest of the reagent stays", "what_changes": "the surface", "here": "bare β-Ga₂O₃(010)"}, {"series": "On bare β-Ga₂O₃(010), a reagent converts the oxide: one Ga atom leaves with F ligands, and the rest of the reagent stays", "what_changes": "the reagent", "here": "NbF₅"}], "method": {"slab": "The slab was cut from the bulk crystal, with 6 planes, of which the lowest 2 are held. Its back is bare and relaxed. For this record DFT relaxed all but the 40 held atoms of the slab's 120 (Ga₄₈O₇₂), in a periodic cell of 11.59 by 12.21 Å at 104° (1.37 nm²) that is 27.5 Å high.", "dft": "Plane-wave PAW DFT in our DFT code, with a cutoff of 570 eV (around which the plane waves fade out), the Γ point alone, Gaussian smearing of 0.02 eV and a dipole correction. Each gas is one molecule in a box, at the same cutoff. Structures were converged on r²SCAN+rVV10's own forces, to 0.03 eV/Å unless a doubt says otherwise, by our optimiser, in which a learned potential only chooses the next point. Each energy is then a single point with a search for lower electronic states, magnetic ones included. The values in HSE06-D3(BJ), rev-vdW-DF2, RPBE and ωB97M-V are such single points on r²SCAN+rVV10's structures, and not those methods' own minima or saddles. RPBE has no dispersion term, so can put a state that dispersion binds, as it does a large adsorbed molecule, far too high. The values on a finer k-mesh are single points on the same structures.", "search": "Each changed surface was searched with the potential PET-MAD-S 1.6, learned from r²SCAN without spin, with D3(BJ) added, in 768 relaxations from random starts, short hot dynamics, ligands placed anew and hops of anions. Only forms in which every ligand is whole and bonded to some metal atom or the new centre, and no other metal atom has moved by over 1.6 Å, were counted. Those counts include a deeper search, from new starts and with more moves of anions, for the surface with 1 Nb in place of its Ga atom, and 2 F adsorbed. Molecules' shapes and spins were searched with the learned potential OrbMol-v2. DFT relaxed the lowest one or few of each, and its own lowest is given. A lower form may exist."}, "known_errors": ["This sort of step hasn't been checked against measurements on surfaces.", "A search with twice the effort and another seed led DFT to a form of one of the changed surfaces over 0.1 eV lower in 11 of 46 repeated cases (by up to 1.33 eV). Those repeats were made without any deeper search. On halides, slabs with 1.5 to 2.1 times the atoms changed 12 cases' energies by 0.076 eV on average (2.1% of their mean size), and by at most 0.22. VASP, on the same structures and where it found the same total moments, changed 26 cases' energies by 0.035 eV on average (1.3% of their mean size), and by at most 0.18. A finer k-mesh changed 24 cases' energies by 0.007 eV on average (0.2% of their mean size), and by at most 0.08.", "With two or more ligands on the atom, one search alone can miss a far lower form. ", "Molecules and crystals passed our check of the changes between like cases, against measured or tabulated enthalpies, which include the vibrations that these energies lack. r²SCAN+rVV10's mean errors, with their shares of the enthalpies' mean size, were 0.17 eV (5%) for 19 sublimations of halides, 0.10 eV (9%) for 13 gaseous dimers and adducts, 0.31 eV (33%) for 9 gas reactions that each exchange two to four F for Cl (half of it from InF₃ alone) and 0.33 eV (35%) for 4 reactions that form gaseous acetylacetonates. In the first two groups its values mostly lie above the enthalpies. On r²SCAN+rVV10's structures the four shares were 4, 8, 50 and 52% in HSE06-D3(BJ); 11, 10, 39 and 46% in rev-vdW-DF2; 43, 42, 41 and 53% in RPBE; 4, 5, 35 and 24% in ωB97M-V.", "Energies are electronic ones, extrapolated to no smearing, with no zero-point, thermal or entropy terms and no spin–orbit coupling. They hold for this slab and coverage, and the slab's size wasn't varied for this case.", "These are differences between minima. No barrier was calculated, nor any decomposition of the ligands, and each gas is the one written molecule, though some would condense or form larger ones.", "A conversion counts from the free reagent and the bare surface, so it includes the binding of all that stays. The merely adsorbed reagent may lie far lower, so a negative value doesn't show that the oxide is etched."], "values": [{"quantity": "energy of the conversion", "definition": "[the starting surface] + NbF₅ → [the surface with 1 Nb in place of its Ga atom, and 2 F adsorbed] + GaF₃", "eV": {"r²SCAN+rVV10": -1.86, "HSE06-D3(BJ)": -2.1, "rev-vdW-DF2": -1.62, "RPBE": -1.67, "ωB97M-V": -2.03, "r²SCAN+rVV10 on a finer k-mesh": -1.81}, "agreement": "The 4 methods with dispersion agree on the sign, and span 0.48 eV, or 26% of r²SCAN+rVV10's value. RPBE, without dispersion, has the same sign as r²SCAN+rVV10."}], "notes": ["In the converted surface, 2 of the surface's own O have changed site. That state's energy includes this, on which the methods can differ much."], "states": {"about": "All of these are r²SCAN+rVV10's, unless a key names another method. An atom's number is its place in the cell, and a bonded neighbour is any atom within about 1.3 times the sum of the covalent radii. A slab's gap and edges are those of the whole thin slab at its k-points, surface states and underside included, so they aren't the material's own. Where a molecule has no bound empty level, its LUMO is a state of its box. The dipole is the whole cell's, and is positive where its positive end is on top. Numbers differ from state to state. Positions are those of the reacting atom, its ligands and their bonded neighbours, or of the atoms around a vacancy, with the vacuum along +z.", "each": [{"state": "the starting surface", "formula": "Ga₄₈O₇₂", "bonded_neighbours_Å": {"Ga104": "O111 1.73, O116 1.79, O98 1.83"}, "bonds_that_tie_it_to_the_surface_Å": {"Ga104": [1.73, 1.79, 1.83]}, "bader_charges_e": {"Ga104": 1.85}, "gap_eV": {"r²SCAN+rVV10": 1.92, "HSE06-D3(BJ)": 3.11}, "band_edges_from_the_vacuum_eV": {"r²SCAN+rVV10": {"highest_filled": -6.41, "lowest_empty": -4.48}, "HSE06-D3(BJ)": {"highest_filled": -7.19, "lowest_empty": -4.08}}, "dipole_e_Å": 0.0, "positions_Å": "O98 4.44 11.78 12.22; Ga104 4.29 10.41 13.43; O111 2.68 9.92 13.80; O116 5.84 9.57 13.76"}, {"state": "NbF₅", "formula": "NbF₅", "bonded_neighbours_Å": {"Nb1": "F4 1.84, F6 1.84, F5 1.84, F3 1.87, F2 1.87"}, "bader_charges_e": {"Nb1": 3.08, "F6": -0.6}}, {"state": "the surface with 1 Nb in place of its Ga atom, and 2 F adsorbed", "formula": "Ga₄₇NbO₇₂F₂", "other_starts_relaxed_by_dft_lie_higher_by_eV": [0.09, 0.18, 0.37, 0.43, 0.52], "bonded_neighbours_Å": {"Nb120": "O115 1.83, O110 1.85, O109 1.86, O98 1.92"}, "bonds_that_tie_it_to_the_surface_Å": {"Nb120": [1.83, 1.85, 1.86, 1.92]}, "ligands'_bonds_to_metal_atoms_Å": ["F: F121–Ga101 1.99, F121–Ga103 1.86", "F: F122–Ga88 1.94, F122–Ga101 1.96"], "bader_charges_e": {"Nb120": 2.74, "F121": -0.74, "F122": -0.79, "sum over the ligands": -1.53}, "gap_eV": {"r²SCAN+rVV10": 1.93, "HSE06-D3(BJ)": 3.11}, "band_edges_from_the_vacuum_eV": {"r²SCAN+rVV10": {"highest_filled": -6.54, "lowest_empty": -4.61}, "HSE06-D3(BJ)": {"highest_filled": -7.34, "lowest_empty": -4.22}}, "dipole_e_Å": -0.15, "positions_Å": "Ga88 4.29 13.85 12.19; O98 4.39 11.77 12.35; Ga101 1.40 12.73 13.91; Ga103 -1.17 10.78 13.78; O109 2.77 11.65 14.74; O110 4.86 9.32 14.22; O115 5.95 11.91 14.88; Nb120 4.46 11.13 14.16; F121 -0.08 11.80 14.89; F122 2.87 13.95 13.51"}, {"state": "GaF₃", "formula": "GaF₃", "bonded_neighbours_Å": {"Ga1": "F4 1.72, F2 1.72, F3 1.72"}, "bader_charges_e": {"Ga1": 2.07, "F2": -0.69, "F3": -0.69, "F4": -0.69}, "homo_lumo_gap_eV": {"r²SCAN+rVV10": 7.08, "HSE06-D3(BJ)": 8.57}, "positions_Å": "Ga1 8.19 8.11 8.07; F2 9.03 8.33 6.59; F3 6.98 6.89 8.19; F4 8.55 9.10 9.42"}]}, "run_times": ["r²SCAN+rVV10 relaxation in our DFT code, with the learned potential PET-MAD choosing the steps, 7 runs (120 to 122 atoms): 51 to 74 s each on 16 vCPUs (AMD EPYC, Intel Xeon).", "r²SCAN+rVV10 single point in our DFT code, with a search for lower electronic states, 9 runs (120 to 122 atoms): 66 to 586 s each on 16 vCPUs (AMD EPYC, Intel Xeon).", "search for low forms with the learned potential PET-MAD and D3(BJ), 4 runs (122 atoms): 2,208 to 5,843 s each on 16 vCPUs (AMD EPYC).", "search for low forms with the learned potential PET-MAD and D3(BJ) (120 atoms): 2,287 s on 32 vCPUs (AMD EPYC).", "rev-vdW-DF2 single point in our DFT code, with a search for lower electronic states, 2 runs (120 to 122 atoms): 42 to 72 s each on 16 vCPUs (AMD EPYC, Intel Xeon).", "RPBE single point in our DFT code, with a search for lower electronic states, 2 runs (120 to 122 atoms): 30 to 62 s each on 16 vCPUs (AMD EPYC, Intel Xeon).", "HSE06-D3(BJ) single point in our DFT code, with a search for lower electronic states (120 atoms): 12 s on one H200.", "ωB97M-V single point in our DFT code, with a search for lower electronic states (120 atoms): 27 s on one H200.", "search for a molecule's low forms with the learned potential OrbMol-v2, 2 runs (4 to 6 atoms): 16 s each on 8 vCPUs (AMD EPYC).", "r²SCAN+rVV10 relaxation of a molecule in our DFT code, with the learned potential OrbMol-v2 choosing the steps, 2 runs (4 to 6 atoms): 16 s each on 16 vCPUs (AMD EPYC).", "r²SCAN+rVV10 single point of a molecule in our DFT code, with a search for lower electronic states, 4 runs (4 to 6 atoms): 29 to 68 s each on 8 vCPUs (AMD EPYC).", "rev-vdW-DF2 single point of a molecule in our DFT code, with a search for lower electronic states, 2 runs (4 to 6 atoms): 20 s each on 8 vCPUs (AMD EPYC).", "RPBE single point of a molecule in our DFT code, with a search for lower electronic states, 2 runs (4 to 6 atoms): 10 to 11 s each on 8 vCPUs (AMD EPYC).", "HSE06-D3(BJ) single point of a molecule in our DFT code, with a search for lower electronic states (6 atoms): 12 s on one H200.", "ωB97M-V single point of a molecule in our DFT code, with a search for lower electronic states (6 atoms): 12 s on one H200.", "HSE06-D3(BJ) single point in our DFT code, with a search for lower electronic states (122 atoms): 508 s on 16 vCPUs (Intel Xeon).", "ωB97M-V single point in our DFT code, with a search for lower electronic states (122 atoms): 1,216 s on 16 vCPUs (Intel Xeon).", "HSE06-D3(BJ) single point of a molecule in our DFT code, with a search for lower electronic states (4 atoms): 23 s on 8 vCPUs (AMD EPYC).", "ωB97M-V single point of a molecule in our DFT code, with a search for lower electronic states (4 atoms): 61 s on 8 vCPUs (AMD EPYC)."]}